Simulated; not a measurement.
{"formula": "ZrGeO4", "space_group": "I4_1/a", "property": "point defect", "of": {"defect": "interstitial H"}, "method": {"name": "r²SCAN supercell at one k-point, searched from several starting structures in PBEsol, corrected for its size, and set against HSE06's band edges", "program": "VASP 6.6.1, with our DFT code for the band edges and the permittivity, and pydefect 0.10.1 for the correction", "known_error": "Hydrogen's levels were 0.07 eV from measured ones on average in eight semiconductors, though in wide gaps it came out deep where a shallow state is also seen; formation energies were 0.5 eV off for Schottky and Frenkel pairs, nearly all in halides, and a like calculation of neutral oxygen vacancies was 0.8 eV off."}, "notes": ["Charges from +1 to −1 were calculated, in a supercell of 96 atoms whose images lie 9.7 Å apart. There, at one mean-value k-point, away from Γ, VASP relaxed ten defect structures with PBEsol, and then, with r²SCAN, the best at each charge that the defect held. A relaxation stops, often at its first step in the second functional, once it is predicted to gain under 4 meV more in the first or 8 meV in the second, and that gain is counted. One that runs out of steps may have up to 50 meV left. The size correction (after Kumagai and Oba) uses a static permittivity of 14.5 to 18.4 by axis.", "Only its likeliest places were calculated, so a lower one may have been missed. Only the nearest neighbours are listed, so longer bonds may be left out. HSE06 often makes so wide a gap too narrow, by a few tenths of an eV or, in the widest, by over 2 eV, so levels may lie further from one edge or both than is given, and one just inside the true gap may be missed. The edges' error also passes into the formation energies of charged states, and of those with a shallow or localised carrier.", "The remaining notes are on the crystal's structure and ground state.", "The gap in r²SCAN is typically 20 to 30% too narrow, by our tests."], "caution": "Some of these results are doubtful; see the notes after them.", "values": {"host_band_gap_eV": 5.78, "stable_charges": [1, -1], "transition_levels": [{"charges": "+1/-1", "above_valence_band_eV": 4.38, "below_conduction_band_eV": 1.4}], "formation_energy_with_fermi_level_at_valence_band_top_eV": {"+1": -1.71, "-1": 7.04}, "formation_energy_with_fermi_level_in_mid_gap_eV": 1.18, "growth_for_these_energies": {"favours_the_defect": "most", "chemical_potentials_from_elements_at_0_K_eV": {"H": -0.71}, "in_equilibrium_with": ["H₂ gas at 1000 K and 1 bar"]}}, "structure": {"origin_choice": 2, "cell": {"a": 4.872, "c": 10.595}, "sites": [["Zr", "4a", 0, 0.25, 0.125], ["Ge", "4b", 0, 0.25, 0.625], ["O", "16f", 0.172, 0.0166, 0.2935]], "relaxed_in": "r²SCAN", "starting_structure": "a measured one from the Crystallography Open Database"}, "ground_state": {"method": "r²SCAN", "program": "our DFT code", "energy_above_hull_meV_per_atom": 0, "magnetic_order": "none"}, "notes_on_the_results": {"notes": ["Aligned by the mean electrostatic potential, HSE06's valence-band top lies 0.79 eV below r²SCAN's, and its conduction-band bottom 0.38 eV above r²SCAN's, whose gap is 4.60 eV with the supercell's settings. Unless it is said below, a deep level stays put while those edges move, so its depth changes by that edge's shift.", "The level (+1/−1) takes more than one electron at once (negative U), and there the charge 0 lies 0.52 eV higher with its electron self-trapped (and its self-interaction taken out).", "At a charge of +1, it has 1 O at 1.00 Å. At a charge of −1, it has 1 Ge at 1.49 Å.", "These further numbers aren't settled. The distortion that traps the electron costs 1.46 eV, so that its light would peak at 3.43 eV.", "With the Fermi level at the valence-band top, the formation energy is 3.18 eV at a charge of 0. By these runs that charge is never stable.", "H₂ is taken as no richer than at 1000 K and 1 bar, and all else is at 0 K. Steam and hydrogen's other gaseous compounds are counted only as solids at 0 K, so in a crystal that hydrogen reduces easily the true formation energy is higher. With the Fermi level less than 1.71 eV above the valence-band top its energy is below zero, so it would form until it had pushed the Fermi level back."]}, "run_times": {"this_property": ["Our DFT code, r²SCAN single point (12 atoms, 75 k-points): 4 s on 4 vCPUs (Intel Xeon).", "Our DFT code, HSE06 single point with band energies (12 atoms, 4×4×4 k-mesh, bands at 4 k-points): 38 s on 16 vCPUs (AMD EPYC).", "Our DFT code, r²SCAN single point with band energies (12 atoms, 147 k-points, bands at 4 k-points): 8 s on 4 vCPUs (AMD EPYC).", "Our DFT code, r²SCAN DFPT Γ-point phonons, permittivity and Born charges with their ground state (12 atoms, 75 k-points, further k-points of its own for the field's response): 14 s on 16 vCPUs (AMD EPYC).", "pydefect, finite-size charge corrections, 16 runs: 2 to 4 s each on 4 vCPUs (AMD EPYC), summing to 44 s.", "Its runs, timed or not, include those on the perfect crystal, and any on an element, but not those behind its hull of competing phases."]}}